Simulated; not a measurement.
{"formula": "Cu3V(PO4)4", "space_group": "Pm", "property": "orbital make-up of the electronic states", "method": {"name": "r²SCAN, with Löwdin's projections of the states", "program": "our DFT code", "known_error": "In our tests on 61 crystals, our DFT code and VASP agreed within 0.05 eV on a centre and 1 point on a share nine times in ten, but another choice of orbitals often changes a share by 10 to 60% of itself, and typically moves a centre by 0.1 eV, or by 0.3 for an early metal's d and 0.7 for a metal's p."}, "notes": ["Our DFT code projects the states on free atoms' orbitals, made orthogonal by Löwdin's method, and our own script averages over energy, so counts and shares are approximate.", "A shell's centre is the mean energy of the middle 80% of its filled states, over all its element's atoms, and its marks are the means around their 10% and 90% points. Its count includes its share of the bonds, so a formally empty shell has one too.", "What a shell has below the lowest energy that is counted, as in the 2s bands of N, O and F, is left out, so its count can be short.", "Energies are from the Fermi level, and states are counted down to −12 eV. A shell may have gaps between its marks, so its centre is a mean and needn't be a level. Weight in a distant band can pull a mark far out, and the centre too.", "Densities of states are of both spins, and are converged to about 5%, except beside narrow peaks and in dips. Those at the Fermi level are averaged over about 0.1 eV, so beside a steep edge they take in its tail.", "The rest of the states lies in shells that aren't named, such as most elements' outer s, or in no orbital, as between the atoms. Most metals' empty p shells aren't projected on, so their neighbours' counts and shares take in part of that weight.", "The remaining notes are on the crystal's structure and ground state.", "Without a U, r²SCAN can turn an insulating oxide or halide with moments into a metal.", "r²SCAN can give a metal moments that are too large, or that the real one lacks, and can choose the wrong order."], "caution": "The crystal's structure or ground state is in some doubt; see the notes after the results.", "structure": {"cell": {"a": 4.777, "b": 5.793, "c": 9.631, "beta": 90.27}, "sites": [["Cu", "1a", 0, 0, 0], ["Cu", "1a", 0.3537, 0, 0.51], ["Cu", "1b", 0.5218, 0.5, 0.9488], ["V", "1b", 0.8923, 0.5, 0.4468], ["P", "1a", 0.547, 0, 0.8191], ["P", "1a", 0.8621, 0, 0.3147], ["P", "1b", 0.3154, 0.5, 0.6326], ["P", "1b", 1.0474, 0.5, 0.1255], ["O", "1a", 0.1754, 0, 0.3375], ["O", "1a", 0.2327, 0, 0.8408], ["O", "1a", 0.5949, 0, 0.6618], ["O", "1a", 0.7714, 0, 0.1658], ["O", "1b", 0.0908, 0.5, 0.2926], ["O", "1b", 0.2866, 0.5, 0.7855], ["O", "1b", 0.6205, 0.5, 0.5841], ["O", "1b", 0.7329, 0.5, 0.1138], ["O", "2c", 0.1995, 0.2895, 0.0671], ["O", "2c", 0.1495, 0.3024, 0.5565], ["O", "2c", 0.7058, 0.2052, 0.8889], ["O", "2c", 0.7286, 0.216, 0.3925]], "relaxed_in": "r²SCAN", "starting_structure": "a calculated one from the Alexandria database"}, "values": {"filled_shells": {"Cu 3d": {"electrons_per_atom": 9.1, "centre_eV": -2.84, "lower_mark_eV": -5.4, "upper_mark_eV": -1.1}, "V 3d": {"electrons_per_atom": 2.9, "centre_eV": -5.22, "lower_mark_eV": -8.6, "upper_mark_eV": -1.9}, "P 3p": {"electrons_per_atom": 1.0, "centre_eV": -6.17, "lower_mark_eV": -7.8, "upper_mark_eV": -2.9}, "O 2p": {"electrons_per_atom": 5.0, "centre_eV": -4.14, "lower_mark_eV": -7.7, "upper_mark_eV": -1.4}}, "states_at_the_fermi_level_per_eV_per_atom": 0.069, "mean_states_per_eV_per_atom_in_ranges_from_the_fermi_level": {"−1.5 to 0 eV": 0.41, "−0.3 to 0 eV": 0.085, "0 to 0.3 eV": 0.07, "0 to 1.5 eV": 0.28}, "shares_at_the_fermi_level_percent": {"Cu 3d": 55, "O 2p": 39, "P 3p": 1, "V 3d": 1, "the rest": 5}, "states_at_the_fermi_level_per_eV_per_atom_of_its_element": {"Cu 3d": 0.3, "V 3d": 0.012, "P 3p": 0.003, "O 2p": 0.04}}, "ground_state": {"method": "r²SCAN", "program": "our DFT code", "energy_above_hull_meV_per_atom": 86, "magnetic_order": "ferrimagnetic", "kind_of_order_is_decided_in_this_method": false}, "notes_on_the_results": {"notes": ["Within 1.5 eV of the Fermi level the density of states, per eV and atom and averaged over about 0.1 eV, is highest (0.93) at −1.45 eV. Within 1.5 eV of the Fermi level it is lowest (0.036) at the upper end of that range.", "The remaining notes are on the crystal's structure and ground state.", "The crystal's relaxation moved far from the starting structure.", "The magnetic order is undecided, since the lowest states are too close to rank with confidence."]}, "run_times": {"this_property": ["Our DFT code, r²SCAN single point with density of states (24 atoms, 192 k-points, 1,176-point k-mesh for the density of states, spin-polarised): 6.0 min on 16 vCPUs (AMD EPYC)."]}}